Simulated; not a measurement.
{"formula": "La2NiRh3As4", "space_group": "P-4m2", "property": "plasma frequency and Fermi velocity", "method": {"name": "r²SCAN", "program": "The DFT code and BoltzTraP2 26.3.1", "known_error": "In our tests on 28 metals, its plasma frequencies missed the measured ones by 13% in the median and were mostly too high, most of all in the magnets Fe and FeSn, at 1.7 and 2.6 times the measured."}, "notes": ["BoltzTraP2 interpolated the bands from 288 irreducible k-points. The sums over the Fermi surface are at 300 K, without spin–orbit coupling. The plasma frequency is Drude's, unscreened. All electrons are taken to have one mean free path λ, which isn't calculated. Correlations that make electrons heavier are left out."], "structure": {"cell": {"a": 4.351, "c": 9.711}, "sites": [["La", "2g", 0, 0.5, 0.2504], ["Ni", "1a", 0, 0, 0], ["Rh", "1b", 0.5, 0.5, 0], ["Rh", "2g", 0, 0.5, 0.6168], ["As", "1c", 0.5, 0.5, 0.5], ["As", "1d", 0, 0, 0.5], ["As", "2g", 0, 0.5, 0.873]], "relaxed_in": "r²SCAN", "starting_structure": "a calculated one from the Alexandria database"}, "values": {"plasma_frequency_eV": 3.37, "rms_fermi_velocity_1e5_m_per_s": 3.61, "resistivity_times_mean_free_path_1e-16_ohm_m2": 16.6, "lowest_plasma_frequency_eV": 2.11, "highest_plasma_frequency_eV": 3.85, "resistivity_times_mean_free_path_along_best_axis_1e-16_ohm_m2": 13.1, "resistivity_times_mean_free_path_along_worst_axis_1e-16_ohm_m2": 35.0}, "ground_state": {"method": "r²SCAN", "program": "dft", "energy_above_hull_meV_per_atom": 34, "magnetic_order": "none"}, "notes_on_the_results": {"notes": ["The plasma frequency is 3.85 eV in the ab plane and 2.11 along c, with a root mean square of 3.37. On their own k-mesh, these sums have 0.61 states per eV and atom at the Fermi level.", "The resistivity times λ is 13.1 × 10⁻¹⁶ Ω m² in the ab plane and 35.0 along c, with a harmonic mean of 16.6."]}, "run_times": {"this_property": ["r²SCAN single point with band energies (10 atoms, 256 k-points, bands at 50 k-points): 32 s on 4 vCPUs (AMD EPYC).", "r²SCAN single point with band energies, 4 runs (10 atoms, 256 k-points): from 15 s (bands at 126 k-points) to 32 s (bands at 320 k-points) on 16 vCPUs (AMD EPYC), summing to 95 s.", "BoltzTraP2, band interpolation and Boltzmann transport, 3 runs (10 atoms, 7 bands): from 3 s (50 irreducible k-points) to 4 s (288 irreducible k-points) on 4 vCPUs (AMD EPYC), summing to 10 s.", "Together these used 28 vCPU-minutes."]}}